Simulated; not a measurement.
{"formula": "PdP4F12", "space_group": "I-43m", "property": "refractive index and optical absorption", "method": {"name": "r²SCAN+rVV10 by independent particles, moved to HSE06's gap, without excitons, local fields, phonons or spin–orbit coupling", "program": "dft", "known_error": "In our tests on three crystals of molecules or rare-gas atoms the refractive index was 6 to 9% too high, partly because their relaxed cells are denser than the measured ones."}, "notes": ["If this gap lies between the filled and the empty d levels of Pd, excitations within that shell can absorb light far below it.", "The onsets rest on HSE06's gap, which is too narrow in such crystals, and leave out excitons, which lower a real edge and so take back much of that error, or reverse it. In our two tests, that gap lay 0.3 and 0.4 eV above the measured edge of absorption.", "The remaining notes are on the crystal's structure and ground state.", "In a crystal of molecules, the gap in r²SCAN+rVV10 was typically 35 to 45% narrower than by G₀W₀ in our tests."], "values": {"refractive_index_at_long_wavelengths": 1.6, "electronic_permittivity": 2.55, "refractive_index_at_589_nm": 1.62, "abbe_number": 33, "onset_of_direct_absorption_at_1_per_μm_eV": 5.99, "onset_above_band_gap_eV": 0.0, "onset_of_direct_absorption_at_10_per_μm_eV": 6.0, "direct_absorption_at_589_nm_per_μm": 0, "efficiency_of_an_ideal_solar_cell_0.5_μm_thick_by_direct_absorption_percent": 0.0}, "structure": {"cell": {"a": 8.06}, "sites": [["Pd", "2a", 0, 0, 0], ["P", "8c", 0.1615, 0.1615, 0.1615], ["F", "24g", 0.1478, 0.1478, 0.3544]], "relaxed_in": "r²SCAN+rVV10", "starting_structure": "a calculated one, made by putting other elements into a structure from the Materials Project or the Crystallography Open Database and relaxing it with the learned potential PET-OMat"}, "ground_state": {"method": "r²SCAN+rVV10", "program": "dft", "energy_above_hull_meV_per_atom": 13, "magnetic_order": "none"}, "notes_on_the_results": {"notes": ["Every transition is moved up by 0.94 eV, which makes the least direct gap 5.99 eV, as in HSE06. That is also its band gap.", "The transition across r²SCAN+rVV10's least direct gap, at N, is allowed: its Kane energy 2|p|²/m is 1.34 eV, as a mean over polarisations. Another strong transition lies only 0.15 eV higher, and isn't counted.", "Up to 13 eV, the mean ε₂, smoothed by 0.1 eV, has 6 peaks, of which the lowest in energy and the most prominent are 6.2 at 6.2 eV, 4.1 at 7.4 eV, 1.9 at 10.1 eV and 2.3 at 11.3 eV."]}, "run_times": {"this_property": ["HSE06 single point with band energies (17 atoms, 3×3×3 k-mesh, bands at 4 k-points): 12 s on 16 vCPUs (Intel Xeon 6975P-C).", "r²SCAN+rVV10 single point with independent-particle optics (17 atoms, 4×4×4 k-mesh, 121 bands, k·p interpolation between the k-points): 42 s on 4 vCPUs (Intel Xeon).", "r²SCAN+rVV10 single point with independent-particle optics (17 atoms, 4×4×4 k-mesh, 1 k-point for the optics, 39 empty bands): 29 s on 4 vCPUs (Intel Xeon).", "Together these used 7.9 vCPU-minutes."]}}